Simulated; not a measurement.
{"formula": "NbFe4Cu", "space_group": "F-43m", "property": "electric field gradients and quadrupole couplings", "method": {"name": "r²SCAN", "program": "dft", "known_error": "In our tests on 74 crystals, none a known magnet or with a U, 83 quadrupole couplings lay typically 10% from the measured ones, but small ones can be far off, and in four salts with nearly degenerate d orbitals Fe's Mössbauer splittings were mostly 1.6 to 3 times too large."}, "notes": ["The gradients are for atoms at rest. Vzz is the tensor's principal value of largest size.", "The gradients are those of the magnetic state, whose order, uneven filling of the orbitals or slight distortion can give a site a gradient or an asymmetry that the structure's symmetry forbids. Where it makes a site's atoms differ, the largest is given.", "The remaining notes are on the crystal's structure and ground state.", "r²SCAN puts the magnetic metals Cr, Fe and Co too low in energy beside many of their compounds, so one that has been made can seem unstable, most of all where that element is among its competing phases.", "r²SCAN can give a metal moments that are too large, or that the real one lacks, and can choose the wrong order."], "structure": {"cell": {"a": 6.726}, "sites": [["Nb", "4a", 0, 0, 0], ["Fe", "16e", 0.6249, 0.6249, 0.6249], ["Cu", "4c", 0.25, 0.25, 0.25]], "relaxed_in": "r²SCAN", "starting_structure": "a calculated one from the Alexandria database"}, "values": {"sites": {"Nb": {"Vzz_1e21_V_per_m2": 0.0}, "Fe": {"Vzz_1e21_V_per_m2": -7.27, "asymmetry": 0.0, "Vzz_axis": "along ⟨111⟩"}, "Cu": {"Vzz_1e21_V_per_m2": 0.0}}}, "ground_state": {"method": "r²SCAN", "program": "dft", "energy_above_hull_meV_per_atom": 108, "magnetic_order": "ferrimagnetic"}, "notes_on_the_results": {"notes": ["Among the atoms of Fe, Vzz lies along 4 different directions.", "By Löwdin's projections, Fe's d orbitals hold 6.82 electrons, and dxy + dx²−y² − (dxz + dyz)/2 − dz² is −0.14, with z along the axis of Vzz. These counts move charge from anions to cations, so they compare only between sites with like neighbours, and to about 0.03 electron. A positive imbalance makes Vzz more positive, but uneven p orbitals, which aren't counted, often outweigh it."]}, "run_times": {"this_property": ["r²SCAN single point with electric field gradients, 2 runs (6 atoms, spin-polarised): 91 s (14×14×14 k-mesh) and 2.4 min (17×17×17 k-mesh) on 4 vCPUs (AMD EPYC).", "r²SCAN single point (6 atoms, 11×11×11 k-mesh, spin-polarised): 54 s on 4 vCPUs (AMD EPYC).", "Together these used 19 vCPU-minutes."]}}